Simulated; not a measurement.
{"formula": "SnIrSe", "space_group": "P2_1/c", "property": "effective masses", "method": {"name": "r²SCAN without spin–orbit coupling or phonons, as the bare bands' conductivity masses, averaged over each edge's carriers at 300 K", "program": "The DFT code and BoltzTraP2 26.3.1", "known_error": "In our tests against HSE06 with spin–orbit coupling, r²SCAN's mean masses were 8% off for the electrons of 12 semiconductors and 13% off for the holes of nine, which were mostly too light."}, "notes": ["A carrier's mass is the harmonic mean over directions.", "The distance to the next band is the least at one k-point, among the states within 0.1 eV of the edge.", "Coordinates of k are in the reciprocal axes of the conventional cell."], "structure": {"cell": {"a": 6.439, "b": 6.377, "c": 6.473, "beta": 113.08}, "sites": [["Sn", "4e", 0.142, 0.1392, 0.3804], ["Ir", "4e", 0.2891, 0.5062, 0.3026], ["Se", "4e", 0.3486, 0.6306, 0.6852]], "relaxed_in": "r²SCAN", "starting_structure": "a calculated one from the Alexandria database"}, "values": {"electron_mass_mₑ": 2.1, "electron_masses_by_direction_mₑ": {"at 18° from a": 1.7, "at 18° from the normal to the ab plane": 2.3, "along b": 2.3}, "electron_density_of_states_mass_mₑ": 2.2, "effective_density_of_conduction_states_at_300_K_per_cm3": 8.4e+19, "conduction_bottom_at": "Γ", "distance_to_the_next_conduction_band_eV": 0.5, "hole_mass_mₑ": 0.39, "hole_masses_by_direction_mₑ": {"at 4° from the normal to the ab plane": 0.29, "at 4° from a": 0.46, "along b": 0.49}, "hole_density_of_states_mass_mₑ": 0.61, "effective_density_of_valence_states_at_300_K_per_cm3": 1.2e+19, "valence_top_at": "near k = (0.35, 0, 0.26)", "distance_to_the_next_valence_band_eV": 0.41}, "ground_state": {"method": "r²SCAN", "program": "dft", "energy_above_hull_meV_per_atom": 11, "magnetic_order": "none"}, "notes_on_the_results": {"notes": ["The remaining notes are on the crystal's structure and ground state.", "At its size, the gap in r²SCAN is typically 20 to 40% too narrow, by our tests, and can be under half the real one."]}, "run_times": {"this_property": ["r²SCAN single point with band energies, 6 runs (12 atoms, 96 k-points): from 12 s (bands at 75 k-points) to 20 s (bands at 320 k-points) on 16 vCPUs (AMD EPYC), summing to 94 s.", "BoltzTraP2, band interpolation and Boltzmann transport (12 atoms, 6 bands, 625 irreducible k-points): 31 s on 4 vCPUs (AMD EPYC).", "Together these used 27 vCPU-minutes."]}}